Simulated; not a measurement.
{"formula": "ZrVO4", "space_group": "I4_1/a", "property": "band gap and magnetic moments under pressure", "method": {"name": "r²SCAN+U (U = 1 eV on V), from cells of slightly less and more volume with the shape and atoms relaxed, at 0 K", "program": "dft", "known_error": "In our tests of r²SCAN on nine mostly stiff crystals without moments, the gap's dE/d ln V was on average 1.0 eV from the measured one and its dE/dP 7 meV per GPa, though a soft crystal's error per GPa can be many times that, and those tests say nothing of a magnet's slopes."}, "notes": ["The remaining notes are on the crystal's structure and ground state.", "r²SCAN+U can choose the wrong magnetic order, or give one to a crystal that really has none.", "A U can give moments to a compound with one d electron that really has none, as it does the metal SrVO₃, and VO₂, whose ions really pair."], "caution": "Some of these results are doubtful; see the notes after them.", "structure": {"origin_choice": 2, "cell": {"a": 4.93, "c": 10.532}, "sites": [["Zr", "4a", 0, 0.25, 0.125], ["V", "4b", 0, 0.25, 0.625], ["O", "16f", 0.1773, 0.0194, 0.2927]], "relaxed_in": "r²SCAN+U (U = 1 eV on V)", "starting_structure": "a calculated one from the Alexandria database"}, "values": {"gap_slope_with_pressure_meV_per_GPa": -10.0, "gap_slope_with_log_volume_eV": 2.09, "least_direct_gap_slope_with_log_volume_eV": 2.09, "log_moment_slope_with_log_volume": 0.22, "hydrostatic_bulk_modulus_GPa": 210}, "ground_state": {"method": "r²SCAN+U", "program": "dft", "energy_above_hull_meV_per_atom": 29, "band_gap_eV": 0.64, "magnetic_order": "ferromagnetic", "kind_of_order_is_decided_in_this_method": false}, "notes_on_the_results": {"notes": ["With 2% less and more volume (steps of 0.02 in ln V), and the shape and atoms relaxed, in the same magnetic order, the pressure changes by +4.38 and −4.02 GPa, which is a bulk modulus of 210 GPa. Each 1% of volume changes a by 0.26% and c by 0.49%.", "The r²SCAN+U gap changes by −45 meV when squeezed and by +39 meV when stretched, so dE/d ln V is 2.09 eV and dE/dP is −10.0 meV per GPa.", "The gap stays direct, so the least direct gap has nearly the same slope.", "The integral of the spin density's size, which is 0.20 μB per atom, changes by −0.42% when squeezed and by +0.46% when stretched, so d ln m/d ln V is 0.22. The net moment doesn't change.", "Its elastic constants didn't settle whether the structure is mechanically stable, and these results are for it with its symmetry kept.", "The remaining notes are on the crystal's structure and ground state.", "Another structure of this formula, one from Alexandria in space group P2/c, lies 23 meV per atom below the crystal.", "The magnetic order is undecided, since the lowest states are too close to rank with confidence.", "The gap depends on the order: in r²SCAN+U and on the same k-points, another state, with opposed spins and no net moment, has a gap that is 0.26 eV wider."]}, "run_times": {"this_property": ["r²SCAN+U relaxation in a fixed cell, 5 runs (12 atoms, 288 k-points, spin-polarised): from 10 s (1 step) to 20 s (4 steps) on 16 vCPUs (AMD EPYC), summing to 74 s.", "r²SCAN+U single point with band energies, 3 runs (12 atoms, 288 k-points, spin-polarised): from 6 s to 11 s (both of those: bands at 34 k-points) on 16 vCPUs (AMD EPYC), summing to 26 s.", "Together these used 27 vCPU-minutes."]}}